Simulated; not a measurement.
{"formula": "Ca3AlSi3", "space_group": "C2/m", "property": "orbital make-up of the electronic states", "method": {"name": "r²SCAN, with Löwdin's projections of the states", "program": "our DFT code", "known_error": "In our tests on 61 crystals, our DFT code and VASP agreed within 0.05 eV on a centre and 1 point on a share nine times in ten, but another choice of orbitals often changes a share by 10 to 60% of itself, and typically moves a centre by 0.1 eV, or by 0.3 for an early metal's d and 0.7 for a metal's p."}, "notes": ["Our DFT code projects the states on free atoms' orbitals, made orthogonal by Löwdin's method, and our own script averages over energy, so counts and shares are approximate.", "A shell's centre is the mean energy of the middle 80% of its filled states, over all its element's atoms, and its marks are the means around their 10% and 90% points. Its count includes its share of the bonds, so a formally empty shell has one too.", "Energies are from the Fermi level, and states are counted down to −17 eV. A shell may have gaps between its marks, so its centre is a mean and needn't be a level. Weight in a distant band can pull a mark far out, and the centre too.", "Densities of states are of both spins, and are converged to about 5%, except beside narrow peaks and in dips. Those at the Fermi level are averaged over about 0.1 eV, so beside a steep edge they take in its tail.", "The rest of the states lies in shells that aren't named, such as most elements' outer s, or in no orbital, as between the atoms. Most metals' empty p shells aren't projected on, so their neighbours' counts and shares take in part of that weight.", "The empty d shell of Ca is projected on for the shares, and not for the counts.", "The d shell of Ca is wide enough to take in part of the neighbours' states, so its weight at the Fermi level can be too high."], "structure": {"cell": {"a": 11.026, "b": 4.422, "c": 13.807, "beta": 109.73}, "sites": [["Ca", "4i", 0.0169, 0, 0.38], ["Ca", "4i", 0.1066, 0, 0.9242], ["Ca", "4i", 0.2324, 0, 0.2239], ["Al", "4i", 0.2764, 0, 0.6016], ["Si", "4i", 0.3471, 0, 0.4468], ["Si", "4i", 0.4023, 0, 0.9245], ["Si", "4i", 0.4714, 0, 0.774]], "relaxed_in": "r²SCAN", "starting_structure": "a calculated one from the Alexandria database"}, "values": {"filled_shells": {"Al 3p": {"electrons_per_atom": 2.3, "centre_eV": -4.22, "lower_mark_eV": -8.9, "upper_mark_eV": -1.3}, "Si 3p": {"electrons_per_atom": 3.6, "centre_eV": -2.72, "lower_mark_eV": -5.8, "upper_mark_eV": -0.9}}, "states_at_the_fermi_level_per_eV_per_atom": 0.26, "mean_states_per_eV_per_atom_in_ranges_from_the_fermi_level": {"−1.5 to 0 eV": 0.31, "−0.3 to 0 eV": 0.2, "0 to 0.3 eV": 0.36, "0 to 1.5 eV": 0.49}, "shares_at_the_fermi_level_percent": {"Ca 3d": 49, "Si 3p": 25, "Al 3p": 8, "the rest": 19}, "states_at_the_fermi_level_per_eV_per_atom_of_its_element": {"Ca 3d": 0.29, "Al 3p": 0.14, "Si 3p": 0.15}}, "ground_state": {"method": "r²SCAN", "program": "our DFT code", "energy_above_hull_meV_per_atom": 31, "magnetic_order": "none"}, "notes_on_the_results": {"notes": ["Within 1.5 eV of the Fermi level the density of states, per eV and atom and averaged over about 0.1 eV, is highest (0.67) at the upper end of that range. Within 1.5 eV of the Fermi level it is lowest (0.18) at −0.15 eV."]}, "run_times": {"this_property": ["Our DFT code, r²SCAN single point with density of states, 2 runs (14 atoms, 9×9×9 k-mesh, 16×16×16 k-mesh for the density of states): 1.9 to 2.5 min each on 16 vCPUs (AMD EPYC).", "Of these, the runs added for the analysis of the shells (methods run: r²SCAN) used 40 vCPU-minutes.", "Of these, the runs added for the analysis of the Fermi level (methods run: r²SCAN) used 31 vCPU-minutes.", "A calculation may also rest on runs that weren't added for it."]}}